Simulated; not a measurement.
{"formula": "Nb2O5", "space_group": "P1", "property": "Bader charges", "method": {"name": "r²SCAN, with Bader's analysis of the density", "program": "our DFT code", "known_error": "In our tests on over 100 crystals, our DFT code's and VASP's mean charges of an element differed by 0.01 e in the median, and by about 0.3 e at most, in perchlorates, where our DFT code's match a calculation with all the electrons."}, "notes": ["Sites are numbered by element in the order of the structure's list, and are given only where an element's atoms differ by 0.05 e or more.", "A Bader charge is not an oxidation state: in a salt it's usually smaller, and in an alloy it also counts how the atoms share the space.", "Our own script averages the atoms' charges, and gives any maximum of the density on a bond between two like atoms of a non-metal or metalloid to those atoms.", "The remaining notes are on the crystal's structure and ground state.", "The gap in r²SCAN is typically 20 to 30% too narrow, by our tests."], "structure": {"cell": {"a": 3.809, "b": 14.487, "c": 15.202, "alpha": 104.89, "beta": 97.24, "gamma": 97.51}, "sites": [["Nb", "1a", 0, 0, 0], ["Nb", "1a", 0.008, 0.8072, 0.262], ["Nb", "1a", 0.0754, 0.6235, 0.5349], ["Nb", "1a", 0.1689, 0.0757, 0.2613], ["Nb", "1a", 0.2097, 0.8895, 0.5351], ["Nb", "1a", 0.3432, 0.1587, 0.5313], ["Nb", "1a", 0.423, 0.1159, 0.7341], ["Nb", "1a", 0.5553, 0.3851, 0.7303], ["Nb", "1a", 0.6019, 0.1988, 0.0042], ["Nb", "1a", 0.688, 0.651, 0.7304], ["Nb", "1a", 0.7101, 0.4674, 0.0036], ["Nb", "1a", 0.768, 0.2745, 0.2655], ["Nb", "1a", 0.8255, 0.9214, 0.733], ["Nb", "1a", 0.8357, 0.7285, -0.0005], ["Nb", "1a", 0.928, 0.5461, 0.266], ["Nb", "1a", 0.9405, 0.3532, 0.5325], ["O", "1a", 0.0117, 0.481, 0.5476], ["O", "1a", 0.0267, 0.3696, 0.6881], ["O", "1a", 0.0755, 0.1592, 0.9925], ["O", "1a", 0.0913, 0.0523, 0.1314], ["O", "1a", 0.1092, 0.9524, 0.2643], ["O", "1a", 0.1387, 0.871, 0.4155], ["O", "1a", 0.1511, 0.7612, 0.5462], ["O", "1a", 0.1703, 0.6519, 0.6942], ["O", "1a", 0.2131, 0.4517, 0.9858], ["O", "1a", 0.2555, 0.2392, 0.2746], ["O", "1a", 0.2619, 0.1178, 0.4089], ["O", "1a", 0.3082, 0.0476, 0.5731], ["O", "1a", 0.3274, 0.9517, 0.7067], ["O", "1a", 0.3563, 0.7397, 0.9881], ["O", "1a", 0.4061, 0.5345, 0.2771], ["O", "1a", 0.4386, 0.3228, 0.5587], ["O", "1a", 0.4579, 0.227, 0.6925], ["O", "1a", 0.5049, 0.1567, 0.8565], ["O", "1a", 0.5127, 0.0353, 0.9908], ["O", "1a", 0.5456, 0.8228, 0.2799], ["O", "1a", 0.5936, 0.6226, 0.571], ["O", "1a", 0.614, 0.5133, 0.7192], ["O", "1a", 0.6228, 0.4037, 0.85], ["O", "1a", 0.6622, 0.3221, 1.0011], ["O", "1a", 0.677, 0.2222, 0.134], ["O", "1a", 0.6936, 0.1153, 0.273], ["O", "1a", 0.7388, 0.905, 0.5773], ["O", "1a", 0.7534, 0.7935, 0.7177], ["O", "1a", 0.7692, 0.695, 0.8523], ["O", "1a", 0.7851, 0.5934, 0.9846], ["O", "1a", 0.8139, 0.5069, 0.1333], ["O", "1a", 0.8325, 0.3995, 0.2702], ["O", "1a", 0.8555, 0.3051, 0.4093], ["O", "1a", 0.869, 0.1975, 0.5442], ["O", "1a", 0.8972, 0.0771, 0.7213], ["O", "1a", 0.9118, 0.9694, 0.8561], ["O", "1a", 0.9329, 0.8749, 0.9952], ["O", "1a", 0.9397, 0.7677, 0.1322], ["O", "1a", 0.9814, 0.6812, 0.2809], ["O", "1a", 0.9927, 0.5796, 0.4129]], "relaxed_in": "r²SCAN", "starting_structure": "a calculated one from the Materials Project"}, "values": {"mean_charges_e": {"Nb": 2.88, "O": -1.15}, "charges_of_unlike_sites_e": {"Nb1": 2.89, "Nb2": 2.94, "Nb3": 2.88, "Nb4": 2.89, "Nb5": 2.83, "Nb6": 2.82, "Nb7": 2.82, "Nb8": 2.83, "Nb9": 2.89, "Nb10": 2.88, "Nb11": 2.94, "Nb12": 2.89, "Nb13": 2.81, "Nb14": 2.95, "Nb15": 2.95, "Nb16": 2.81, "O1": -1.1, "O2": -1.24, "O3": -1.23, "O4": -1.14, "O5": -1.08, "O6": -1.04, "O7": -1.15, "O8": -1.22, "O9": -1.12, "O10": -1.23, "O11": -1.08, "O12": -1.22, "O13": -1.29, "O14": -1.12, "O15": -1.12, "O16": -1.29, "O17": -1.22, "O18": -1.08, "O19": -1.23, "O20": -1.12, "O21": -1.22, "O22": -1.15, "O23": -1.04, "O24": -1.08, "O25": -1.14, "O26": -1.23, "O27": -1.24, "O28": -1.1, "O29": -1.07, "O30": -1.13, "O31": -1.13, "O32": -1.08, "O33": -1.11, "O34": -1.24, "O35": -1.24, "O36": -1.11, "O37": -1.08, "O38": -1.13, "O39": -1.13, "O40": -1.07}, "mean_basin_volumes_Å3": {"Nb": 9.5, "O": 15.4}}, "ground_state": {"method": "r²SCAN", "program": "our DFT code", "energy_above_hull_meV_per_atom": 0, "magnetic_order": "none"}, "notes_on_the_results": {"notes": ["The basins leave out 3% of the cell, where the density is under 0.001 electrons per bohr³."]}, "run_times": {"this_property": ["Our DFT code, r²SCAN single point with Bader charges (56 atoms, 56 k-points): 85 s on 16 vCPUs (AMD EPYC)."]}}